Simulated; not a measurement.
{"formula": "Nb2FeRuSb2", "space_group": "Pm", "property": "band gap", "method": {"name": "HSE06, without phonons or spin–orbit coupling, but for the values that name the coupling", "program": "dft", "known_error": "In our tests on eight compounds of Cr, Fe, Co or Ni without moments, HSE06's gap was always wider than the measured one, by 0.5 to 2.3 eV, about as much as it lay above plain r²SCAN's."}, "notes": ["In our tests on eight semiconductors of Ru or Ir, HSE06's gaps were 0.3 eV wider than measured on average, and r²SCAN's were the nearer in six.", "The change that spin–orbit coupling makes to the gap is from HSE06 made self-consistent with it.", "The remaining notes are on the crystal's structure and ground state.", "r²SCAN puts the magnetic metals Cr, Fe and Co too low in energy beside many of their compounds, so one that has been made can seem unstable, most of all where that element is among its competing phases."], "structure": {"cell": {"a": 7.414, "b": 4.271, "c": 14.187, "beta": 99.87}, "sites": [["Nb", "1a", 0, 0, 0], ["Nb", "1a", 0.2429, 0, 0.7509], ["Nb", "1a", 0.4916, 0, 0.5025], ["Nb", "1a", 0.7459, 0, 0.2431], ["Nb", "1b", 0.0042, 0.5, 0.5035], ["Nb", "1b", 0.2452, 0.5, 0.2435], ["Nb", "1b", 0.4999, 0.5, 0.0033], ["Nb", "1b", 0.757, 0.5, 0.7548], ["Fe", "1a", 0.1857, 0, 0.5649], ["Fe", "1a", 0.6863, 0, 0.0624], ["Fe", "1a", 0.9395, 0, 0.8155], ["Fe", "1b", 0.1859, 0.5, 0.061], ["Ru", "1a", 0.4324, 0, 0.3092], ["Ru", "1b", 0.4364, 0.5, 0.8149], ["Ru", "1b", 0.6864, 0.5, 0.5661], ["Ru", "1b", 0.9355, 0.5, 0.3096], ["Sb", "1a", 0.1233, 0, 0.3799], ["Sb", "1a", 0.3708, 0, 0.1189], ["Sb", "1a", 0.6331, 0, 0.879], ["Sb", "1a", 0.8816, 0, 0.6299], ["Sb", "1b", 0.1191, 0.5, 0.878], ["Sb", "1b", 0.3658, 0.5, 0.6254], ["Sb", "1b", 0.6234, 0.5, 0.3759], ["Sb", "1b", 0.8724, 0.5, 0.1187]], "relaxed_in": "r²SCAN", "starting_structure": "a calculated one from the Open Quantum Materials Database"}, "values": {"band_gap_eV": 1.02, "gap_type": "direct", "valence_top_at": "Γ", "conduction_bottom_at": "Γ", "least_direct_gap_eV": 1.02, "band_gap_with_spin_orbit_eV": 1.02, "least_direct_gap_with_spin_orbit_eV": 1.02}, "ground_state": {"method": "r²SCAN", "program": "dft", "energy_above_hull_meV_per_atom": 15, "band_gap_eV": 0.53, "band_gap_with_spin_orbit_eV": 0.53, "magnetic_order": "none"}, "run_times": {"this_property": ["HSE06 single point with band energies (24 atoms, 40 k-points, bands at 3 k-points): 80 s on 32 vCPUs (AMD EPYC).", "HSE06 single point (24 atoms, 8 k-points): 26 s on 16 vCPUs (AMD EPYC).", "HSE06+SOC single point (24 atoms, 8 k-points): 2.4 min on 32 vCPUs (AMD EPYC).", "Together these used 2.1 vCPU-hours."]}}